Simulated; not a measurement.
{"material": "amorphous Si₇₁B₂₀Al₉ oxynitride with 20% N", "nominal_atomic_percent": {"Al": 3.35, "B": 7.45, "N": 12.55, "O": 50.22, "Si": 26.43}, "how_its_cells_were_made": "The learned potential PET-MAD-S 1.6 cooled 6 melts of about 101 atoms (starting temperature 3800 to 4500 K) at 110 to 120 K/ps, with its pressure corrected to DFT's, to 45% of their starting temperature, and then to 300 K in a few ps. VASP, in r²SCAN+rVV10 without spin, then relaxed each glass's atoms and volume at 0 K. Springs kept the hot anions from pairing. So fast a quench leaves more disorder than a real glass has, and the composition may really crystallise or unmix.", "caution": "Some of these results are doubtful; see the notes after them.", "cells": 6, "density": {"method": "The volume that VASP's r²SCAN+rVV10 gave after the learned potential's quench.", "known_error": "It was 4% from the measured density (root mean square) in 45 oxide glasses and dense films.", "g_per_cm3": 2.34}, "thermal_conductivity": {"method": "Calculated by the harmonic theory of Allen and Feldman, in r²SCAN+rVV10 without spin, by our plane-wave PAW DFT code. That relaxed each cell's atoms again at its volume, to 0.003 eV/Å, and found its force constants by perturbation theory, at 500 eV and Γ. They were interpolated to 4×4×4 wavevectors, with the long-ranged forces of the Born charges. A mode's diffusivity sums its couplings to the others by the heat flux, and we gave that sum's delta function a Gaussian's standard deviation of 1.6 to 1.7 meV, which is four spacings of the lower half of the modes. The modes have Bose–Einstein statistics, and the structure is frozen at every temperature. Anharmonicity, the long free paths of sound waves, any electrons' heat and a film's interfaces are left out.", "known_error": "It usually reads low, and it failed its check on films. For about 55 bulk oxide glasses at room temperature, it gave a median 0.8 of the measured value, and 0.65 to 1.1 for eight in ten. About a quarter of those were measured as diffusivities, which we multiplied by our own heat capacities. For 19 oxide and nitride films the median was 0.8 too, but that range was 0.5 to 1.6, and it predicted the changes between one laboratory's films no better than assuming none. In–Zn and In–Ga–Zn oxides read 0.45 to 0.75, and no oxide of Hf or Zr could be checked. Other temperatures are nearly unchecked, and the cold values can be much lower still, as Si₃N₄'s was at 100 K.", "numerical_tests": "In tests on three to fourteen oxide cells each, other k-points, a higher cutoff or HSE06 moved the value at 300 K by under 2%. Twice the atoms moved Al₂O₃'s by 2%, and SiO₂'s by −1 ± 8%. VASP's force constants, with our own sum, agreed within 3% in two cells.", "at_300_k_w_per_m_k": 0.893, "its_standard_error_over_the_cells": 0.02, "by_cell_at_300_k_w_per_m_k": {"1": 0.836, "2": 0.952, "3": 0.902, "4": 0.873, "5": 0.858, "6": 0.934}, "thermal_diffusivity_at_300_k_mm2_per_s": 0.506, "by_temperature_w_per_m_k": {"100 K": 0.407, "150 K": 0.589, "200 K": 0.721, "250 K": 0.819, "300 K": 0.893, "400 K": 0.995, "500 K": 1.06, "600 K": 1.1}}, "minimum_thermal_conductivity": {"method": "Cahill and Pohl's formula, for comparison, with the speeds of sound from Voigt's averages of VASP's r²SCAN+rVV10 elastic constants. For those a learned potential proposed how the ions follow a strain.", "known_error": "For about 75 oxides and nitrides, the value at 300 K was a median 1.0 times the measured one, and 0.7 to 1.6 for eight in ten. Such cells' Young's moduli average about a fifth under the measured ones, so the speeds are probably a tenth low.", "longitudinal_and_transverse_speeds_km_per_s": [6.64, 3.84], "at_300_k_w_per_m_k": 1.2, "at_high_temperature_w_per_m_k": 1.4}, "thermodynamics": {"method": "Our harmonic sums over the same r²SCAN+rVV10 modes of our DFT code, at constant volume.", "known_error": "They weren't checked against measurements. They leave out anharmonicity, expansion, the glass transition and the configurational entropy.", "heat_capacity_j_per_g_k": {"100 K": 0.249, "150 K": 0.404, "200 K": 0.539, "250 K": 0.655, "300 K": 0.754, "400 K": 0.906, "500 K": 1.01, "600 K": 1.08}, "vibrational_entropy_at_300_k_j_per_k_and_mole_of_atoms": 12.8, "zero_point_energy_mev_per_atom": 110.0}, "vibrations": {"method": "Our sums over the same harmonic r²SCAN+rVV10 modes and Allen–Feldman diffusivities of our DFT code, with the cells pooled. A participation ratio is 1 where all atoms share a mode's energy equally.", "known_error": "They weren't checked against measurements. In four cells of various glasses, VASP's wavenumbers agreed within about 5 cm⁻¹ (root mean square). So small a cell describes the lowest band poorly, and overstates a localised mode's participation ratio.", "columns": ["per cent of the modes", "their mean diffusivity in mm²/s", "per cent of the conductivity at 300 K", "their mean participation ratio at Γ", "per cent of the infrared intensity at Γ, by the Born charges of every cell"], "by_wavenumber_per_cm": {"0 to 100": [4.4, 0.944, 14.3, 0.44, 0.0], "100 to 200": [10.8, 0.714, 25.5, 0.48, 0.3], "200 to 300": [11.7, 0.602, 21.6, 0.46, 1.1], "300 to 400": [12.2, 0.488, 16.4, 0.46, 4.1], "400 to 500": [10.5, 0.359, 9.1, 0.43, 6.8], "500 to 600": [7.0, 0.298, 4.2, 0.35, 3.6], "600 to 700": [6.7, 0.306, 3.3, 0.3, 3.8], "700 to 800": [7.1, 0.267, 2.5, 0.3, 6.6], "800 to 900": [6.3, 0.171, 1.1, 0.22, 9.3], "900 to 1000": [5.3, 0.124, 0.5, 0.14, 13.4], "1000 to 1100": [6.3, 0.173, 0.6, 0.16, 19.8], "1100 to 1200": [5.6, 0.252, 0.6, 0.16, 13.9], "1200 to 1300": [2.6, 0.186, 0.2, 0.1, 4.9], "1300 to 1400": [1.4, 0.097, 0.0, 0.05, 4.2], "1400 to 1500": [1.2, 0.116, 0.0, 0.04, 4.5], "1500 to 1600": [0.1, 0.013, 0.0, 0.02, 0.3], "1600 to 1700": [0.1, 0.055, 0.0, 0.02, 0.2], "1700 to 1800": [0.1, 0.049, 0.0, 0.02, 0.3], "1800 to 1900": [0.1, 0.034, 0.0, 0.02, 0.6], "1900 to 2000": [0.3, 0.079, 0.0, 0.02, 2.3]}}, "dielectric_response": {"method": "Perturbation theory in r²SCAN+rVV10 by our DFT code, on a shifted 2×2×2 mesh, with the ions' part from the harmonic modes at Γ. One soft mode can dominate that part in a cell, so these are medians over every cell.", "known_error": "These weren't themselves checked against measurements. In 356 oxide cells both constants were a median 2% above those of a method in VASP, whose static constant erred by about 25% against measured oxides. That one was 1.6 to 1.8 times too high for five of nine films with much La or Zr, and only 0.4 to 0.6 of the four highest measured constants, those of Nb₂O₅, SrTa₂O₆, LaLuO₃ and a bismuth borate.", "electronic_dielectric_constant": 2.44, "static_dielectric_constant": 4.59, "mean_born_charges_e": {"Al": 2.7, "B": 2.05, "N": -1.95, "O": -1.67, "Si": 3.19}}, "notes_on_the_results": {"caution": ["In these cells, as last relaxed in r²SCAN+rVV10 by our DFT code, boron has only two neighbours within 2 Å at 8 of 45 sites. The learned potential's fast quench often leaves such atoms, which a real glass needn't have. In r²SCAN+rVV10, cells with them typically have a harmonic mode at 1,800 to 2,100 cm⁻¹, which cells without them lack."]}, "run_times": ["r²SCAN+rVV10 relaxation, perturbation theory with a field and Allen–Feldman sums in our DFT code, 6 runs (97 to 102 atoms): 367 to 445 s each on 16 vCPUs (AMD EPYC)."]}